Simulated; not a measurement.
{"formula": "Sr3In11", "space_group": "Immm", "property": "phonon spectrum", "method": {"name": "harmonic phonons by finite displacements in r²SCAN", "program": "The DFT code for the forces and phonopy 4.13 for the interpolation, with our own scripts for the force constants and sums", "known_error": "In our tests on crystals that r²SCAN makes metals without moments, the entropy at 298 K was typically 2% from the measured one and at worst 13% too low (13 crystals), the highest optical frequency at Γ, without any longitudinal shift, typically 4% and at worst 14% (14), and the zone's boundary wasn't tested."}, "notes": ["The force constants are from frozen waves at 10 distinct wavevectors, on a superlattice that is at least 22 Å across.", "The k-mesh stands for a supercell 45 Å across, and not the 48 or more that we aim at in a metal, to keep within our limits on one calculation's memory and time. The softest waves were calculated again with more k-points.", "The electrons are smeared by 0.15 eV, which weakens any anomaly that comes from the Fermi surface.", "The sums over the modes are given whether or not the crystal survives to each temperature, and leave out anharmonicity, thermal expansion and the electrons' part.", "The k-points can move a metal's low modes far: in our tests a denser mesh raised one by half in one metal, and made a large imaginary one real in another.", "An instability that the Fermi surface causes between the calculated wavevectors could be missed, as could a weak one to a uniform strain.", "The Debye temperature is that of a Debye spectrum with the same mean frequency, and can lie far from the usual one, which rests on the sound waves.", "The dispersion's lines are in the reciprocal axes of the conventional cell, and run from Γ up to the wave that doubles the primitive cell. A point with * is interpolated, which is least sure for the lowest branches, and can make a real mode imaginary.", "Wavevectors q are in the reciprocal axes of the conventional cell."], "values": {"has_imaginary_modes": false, "highest_frequency_cm-1": 165, "optical_frequencies_at_gamma_cm-1": [28, 37, 38, 42, 46, 48, 52, 52, 60, 61, 63, 66, 68, 68, 69, 76, 80, 81, 84, 84, 85, 95, 98, 102, 104, 104, 110, 111, 114, 121, 121, 125, 127, 132, 133, 134, 136, 153, 157], "frequencies_at_zone_boundary_cm-1": {"q = (0, 1/2, 1/2)": [22, 24, 29, 30, 36, 43, 45, 46, 47, 51, 52, 54, 60, 64, 66, 66, 72, 72, 75, 79, 79, 81, 83, 86, 92, 94, 99, 99, 106, 108, 113, 118, 119, 121, 127, 128, 129, 136, 136, 136, 154, 157], "q = (1/2, 0, 1/2)": [29, 33, 37, 38, 44, 44, 47, 49, 50, 53, 59, 60, 61, 64, 67, 69, 72, 81, 82, 85, 87, 87, 88, 92, 94, 94, 95, 101, 105, 109, 110, 112, 115, 118, 119, 121, 127, 131, 132, 144, 159, 163], "q = (0, 0, 1)": [32, 33, 33, 36, 38, 38, 41, 42, 48, 50, 56, 64, 66, 66, 68, 69, 73, 74, 74, 77, 80, 83, 83, 84, 88, 91, 91, 92, 98, 108, 112, 116, 122, 127, 128, 129, 131, 131, 133, 140, 156, 157], "q = (1/2, 1/2, 0)": [32, 33, 35, 45, 45, 46, 49, 51, 52, 55, 57, 60, 62, 64, 67, 67, 71, 73, 79, 82, 87, 88, 89, 89, 92, 97, 98, 105, 105, 110, 110, 115, 115, 116, 122, 124, 128, 129, 130, 141, 159, 165]}, "dispersion_cm-1": {"(ζ, 0, 0)": {"ζ = 0": [0, 0, 0, 28, 37, 39, 42, 46, 48, 52, 52, 60, 61, 63, 66, 68, 68, 69, 76, 80, 81, 84, 84, 85, 95, 98, 102, 104, 104, 110, 111, 114, 121, 121, 125, 127, 132, 133, 134, 136, 153, 157], "ζ = 1/2*": [28, 32, 35, 40, 42, 46, 48, 49, 51, 52, 59, 61, 62, 62, 66, 70, 73, 81, 83, 85, 86, 88, 89, 90, 90, 96, 98, 100, 107, 107, 110, 111, 113, 120, 120, 121, 129, 129, 133, 144, 159, 164], "ζ = 1": [32, 33, 33, 36, 38, 38, 41, 42, 48, 50, 56, 64, 66, 66, 68, 69, 73, 74, 74, 77, 80, 83, 83, 84, 88, 91, 91, 92, 98, 108, 112, 116, 122, 127, 128, 129, 131, 131, 133, 140, 156, 157]}, "(0, ζ, 0)": {"ζ = 0": [0, 0, 0, 28, 37, 39, 42, 46, 48, 52, 52, 60, 61, 63, 66, 68, 68, 69, 76, 80, 81, 84, 84, 85, 95, 98, 102, 104, 104, 110, 111, 114, 121, 121, 125, 127, 132, 133, 134, 136, 153, 157], "ζ = 1/2*": [22, 23, 25, 37, 37, 40, 44, 44, 46, 47, 50, 58, 61, 67, 69, 71, 72, 72, 75, 76, 76, 80, 86, 91, 91, 92, 95, 101, 102, 107, 114, 118, 120, 124, 124, 127, 131, 134, 136, 137, 154, 157], "ζ = 1": [32, 33, 33, 36, 38, 38, 41, 42, 48, 50, 56, 64, 66, 66, 68, 69, 73, 74, 74, 77, 80, 83, 83, 84, 88, 91, 91, 92, 98, 108, 112, 116, 122, 127, 128, 129, 131, 131, 133, 140, 156, 157]}, "(0, 0, ζ)": {"ζ = 0": [0, 0, 0, 28, 37, 39, 42, 46, 48, 52, 52, 60, 61, 63, 66, 68, 68, 69, 76, 80, 81, 84, 84, 85, 95, 98, 102, 104, 104, 110, 111, 114, 121, 121, 125, 127, 132, 133, 134, 136, 153, 157], "ζ = 1/2*": [16, 20, 32, 33, 40, 40, 41, 41, 46, 49, 49, 61, 63, 65, 67, 70, 70, 71, 75, 78, 81, 84, 85, 87, 88, 93, 98, 100, 101, 107, 112, 115, 119, 125, 127, 130, 130, 132, 132, 138, 154, 157], "ζ = 1": [32, 33, 33, 36, 38, 38, 41, 42, 48, 50, 56, 64, 66, 66, 68, 69, 73, 74, 74, 77, 80, 83, 83, 84, 88, 91, 91, 92, 98, 108, 112, 116, 122, 127, 128, 129, 131, 131, 133, 140, 156, 157]}}, "density_of_states": {"bin_width_cm-1": 10, "percent_of_modes": [0, 1, 3, 7, 10, 8, 9, 10, 10, 8, 7, 8, 9, 5, 1, 3, 1]}, "mean_frequency_cm-1": 85, "mean_frequency_by_element_cm-1": {"Sr": 87, "In": 85}, "debye_temperature_of_the_mean_frequency_K": 164, "widest_gap_cm-1": 9, "branch_groups": [{"branches": 40, "range_cm-1": [0, 144], "kinetic_energy_percent": {"In": 78, "Sr": 22}}, {"branches": 2, "range_cm-1": [153, 165], "kinetic_energy_percent": {"In": 98}}], "zero_point_energy_meV_per_atom": 15.9, "vibrational_free_energy_meV_per_atom": {"50 K": 14, "100 K": 5, "200 K": -29, "298 K": -75, "600 K": -261, "1000 K": -568}, "vibrational_entropy_J_per_K_mol_atoms": {"50 K": 10.9, "100 K": 24.1, "200 K": 40.1, "298 K": 49.8, "600 K": 67.1, "1000 K": 79.8}, "isochoric_heat_capacity_J_per_K_mol_atoms": {"50 K": 15.5, "100 K": 21.7, "200 K": 24.1, "298 K": 24.5, "600 K": 24.8, "1000 K": 24.9}, "isochoric_specific_heat_at_298_K_J_per_g_K": 0.225, "mean_on_site_force_constant_N_per_m": {"Sr": 41, "In": 59}, "rms_displacement_along_one_axis_at_298_K_Å": {"Sr": 0.129, "In": 0.141}, "rms_displacement_along_one_axis_at_0_K_Å": {"Sr": 0.05, "In": 0.047}, "rms_displacement_by_axis_at_298_K_Å": {"Sr": {"a": 0.126, "b": 0.138, "c": 0.123}, "In": {"a": 0.138, "b": 0.144, "c": 0.14}}}, "structure": {"cell": {"a": 4.894, "b": 11.352, "c": 14.349}, "sites": [["Sr", "2a", 0, 0, 0], ["Sr", "4i", 0, 0, 0.3138], ["In", "2d", 0.5, 0, 0.5], ["In", "4h", 0, 0.2, 0.5], ["In", "8l", 0, 0.2755, 0.1476], ["In", "8l", 0, 0.374, 0.341]], "relaxed_in": "r²SCAN", "starting_structure": "a calculated one from the Materials Project"}, "ground_state": {"method": "r²SCAN", "program": "dft", "energy_above_hull_meV_per_atom": 7, "magnetic_order": "none"}, "notes_on_the_results": {"notes": ["The zone's boundary is listed only where a wave doubles the cell. The softest mode there has 92% of its kinetic energy on In. In moves furthest."]}, "run_times": {"this_property": ["r²SCAN single point, 134 runs: from 10 s (14 atoms, 192 k-points) to 12 min (84 atoms, 32 k-points) on 16 vCPUs, summing to 7.9 h.", "phonopy, phonon spectrum and thermal properties from given force constants (14 atoms): 2 s on 4 vCPUs (AMD EPYC).", "phonopy, phonon density of states from given force constants (14 atoms): 2 s on 4 vCPUs (AMD EPYC).", "phonopy, phonon dispersion from given force constants (14 atoms): 2 s on 4 vCPUs (AMD EPYC).", "Together these used 127 vCPU-hours."]}}